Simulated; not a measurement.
{"formula": "NiPSe4", "space_group": "C2/m", "property": "one free layer's structure and bands, and the energy to peel it off the crystal", "method": {"name": "r²SCAN+rVV10", "program": "dft", "known_error": "Layers with moments or a Hubbard U are all but untested against measurement, and in our tests of r²SCAN+rVV10 on others its exfoliation energies lay within the wide scatter of measurements for three crystals and 35% under the one measurement for a fourth, and of gapless layers only graphene has been compared, whose work function it put 0.3 eV too low."}, "notes": ["The layer's values leave out spin–orbit coupling.", "r²SCAN can give a metal moments that the real one lacks, so the layer's may be false, and so may the bands that it has with them.", "The shortest contact between the crystal's layers is Se–Se.", "The layer was relaxed with about 14 Å of vacuum between its images, keeping its symmetry, and wasn't tested for distortions or unstable vibrations. Its cell is converged to about 0.3% by its stress, with any steps made between relaxations in fixed cells.", "The space group and the ground state are the bulk crystal's, as are the sizes of the errors in the later notes, though their warnings about the method hold for the layer too."], "caution": "Some of these results are doubtful; see the notes after them.", "values": {"exfoliation_energy_meV_per_Å2": 21.1, "exfoliation_energy_meV_per_atom": 71, "exfoliation_energy_from_a_better_stacking_meV_per_Å2": 23.0, "layer_band_gap_eV": 0.0, "layer_states_at_fermi_level_per_eV_per_atom": 0.32, "layer_work_function_eV": 5.13, "layer_magnetic_order": "ferromagnetic", "layer_net_moment_μB_per_formula_unit": 0.51, "layer_thickness_between_outermost_nuclei_Å": 2.84, "layer_strain_when_freed_percent": {"least": -0.4, "greatest": -0.1}, "layer_spacing_in_the_crystal_Å": 5.98, "shortest_contact_between_layers_Å": 3.67}, "structure": {"free_layer": {"layer_group_in_its_standard_setting": "p2/m11", "cell": {"a": 3.437, "b": 5.874, "gamma": 90.0}, "columns": ["element", "x", "y", "height_Å", "moment_within_its_sphere_μB"], "atoms": [["Ni", 0.0, 0.0, 0.0, 0.39], ["P", 0.5, 0.5, 0.0, 0.01], ["Se", 0.0, 0.3272, -1.42, 0.01], ["Se", 0.5, 0.838, -1.365, 0.01], ["Se", 0.5, 0.162, 1.365, 0.01], ["Se", 0.0, 0.6728, 1.42, 0.01]], "relaxed_in": "r²SCAN+rVV10"}, "bulk_crystal": {"cell": {"a": 13.187, "b": 3.439, "c": 5.896, "beta": 114.95}, "sites": [["Ni", "2a", 0, 0, 0], ["P", "2d", 0, 0.5, 0.5], ["Se", "4i", 0.1187, 0, 0.7858], ["Se", "4i", 0.3858, 0, 0.7306]], "relaxed_in": "r²SCAN+rVV10", "starting_structure": "a calculated one from the Alexandria database"}}, "ground_state": {"method": "r²SCAN+rVV10", "program": "dft", "energy_above_hull_meV_per_atom": 66, "magnetic_order": "none"}, "notes_on_the_results": {"notes": ["By an estimate from runs of rigid layers, the crystal would gain 1.9 meV/Å² by sliding its layers to another stacking.", "Unlike the crystal, the free layer has moments, from a start with parallel spins, which alone was tried."]}, "run_times": {"this_property": ["r²SCAN+rVV10 single point, 11 runs (6 atoms): from 11 s (160 k-points, spin-polarised, cell with vacuum) to 33 s (1,760 k-points) on 16 vCPUs (AMD EPYC), summing to 4.3 min.", "r²SCAN+rVV10 single point (6 atoms, 160 k-points, cell with vacuum): 25 s on 4 vCPUs (AMD EPYC).", "r²SCAN+rVV10 relaxation in a fixed cell, 4 runs (6 atoms, 160 k-points, spin-polarised, cell with vacuum, 4 steps): 20 to 27 s each on 16 vCPUs (AMD EPYC), summing to 89 s.", "r²SCAN+rVV10 single point with band energies (6 atoms, 160 k-points, bands at 211 k-points, spin-polarised, cell with vacuum): 23 s on 16 vCPUs (AMD EPYC).", "Together these used 1.7 vCPU-hours."]}}